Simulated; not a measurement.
{"formula": "CuCrHfS4", "space_group": "Imma", "property": "phonon spectrum", "method": {"name": "harmonic phonons by finite displacements in r²SCAN", "program": "The DFT code for the forces and phonopy 4.13 for the interpolation, with our own scripts for the force constants and sums", "known_error": "In our tests of r²SCAN on magnetic insulators, mostly with a U, the highest optical frequency at Γ, without any longitudinal shift, was typically 1% from the measured one and at worst 35% (17 crystals), and the entropy, which lacks the spins' part, up to 22% too low (4)."}, "notes": ["The force constants are from frozen waves at 5 distinct wavevectors, on a superlattice that is at least 14 Å across.", "The sums over the modes are given whether or not the crystal survives to each temperature, and leave out anharmonicity, thermal expansion and the spins' part.", "An instability between the calculated wavevectors could be missed, as could a weak one to a uniform strain.", "The Debye temperature is that of a Debye spectrum with the same mean frequency, and can lie far from the usual one, which rests on the sound waves.", "The dispersion's lines are in the reciprocal axes of the conventional cell, and run from Γ up to the wave that doubles the primitive cell. A point with * is interpolated, which is least sure for the lowest branches, and can make a real mode imaginary. Without the LO–TO splitting, its longitudinal modes may be too low at ζ = 0, and any interpolated point is less sure.", "Wavevectors q are in the reciprocal axes of the conventional cell.", "The values leave out spin–orbit coupling.", "The remaining notes are on the crystal's structure and ground state.", "r²SCAN can choose the wrong magnetic order, or give one to a crystal that really has none."], "caution": "Some of these results are doubtful; see the notes after them.", "values": {"has_imaginary_modes": false, "highest_frequency_cm-1": 397, "optical_frequencies_at_gamma_cm-1": [60, 64, 69, 102, 105, 108, 116, 117, 118, 122, 155, 167, 169, 181, 216, 225, 230, 234, 244, 252, 259, 260, 264, 266, 280, 280, 283, 285, 287, 300, 300, 333, 335, 343, 355, 356, 358, 380, 397], "frequencies_at_zone_boundary_cm-1": {"q = (1/2, 0, 1/2)": [41, 48, 60, 68, 90, 94, 95, 97, 101, 108, 122, 147, 166, 167, 168, 172, 173, 176, 202, 245, 247, 247, 253, 259, 262, 265, 267, 270, 278, 280, 292, 296, 320, 322, 329, 342, 348, 353, 355, 358, 377, 383], "q = (0, 0, 1)": [44, 60, 60, 69, 82, 83, 112, 113, 117, 119, 122, 140, 153, 166, 170, 173, 181, 197, 229, 232, 245, 249, 258, 259, 265, 266, 270, 272, 275, 283, 286, 286, 313, 328, 328, 332, 341, 345, 358, 365, 367, 386], "q = (0, 1/2, 1/2)": [53, 57, 59, 65, 85, 101, 104, 104, 106, 115, 129, 129, 134, 159, 166, 171, 178, 232, 234, 234, 246, 254, 257, 263, 267, 269, 272, 276, 279, 280, 284, 291, 293, 317, 329, 332, 343, 349, 355, 363, 382, 388], "q = (1/2, 1/2, 0)": [63, 63, 70, 70, 89, 89, 109, 109, 116, 116, 128, 128, 158, 158, 168, 168, 173, 173, 239, 239, 258, 258, 261, 261, 269, 269, 272, 272, 274, 274, 293, 293, 313, 313, 336, 336, 345, 345, 365, 365, 372, 372]}, "dispersion_cm-1": {"(ζ, 0, 0)": {"ζ = 0": [0, 0, 0, 60, 64, 69, 102, 105, 108, 116, 117, 118, 122, 155, 167, 169, 181, 216, 225, 230, 234, 244, 252, 259, 260, 264, 266, 280, 280, 283, 285, 287, 300, 300, 333, 335, 343, 355, 356, 358, 380, 397], "ζ = 1/2*": [33, 56, 61, 65, 82, 88, 94, 104, 108, 111, 121, 138, 164, 167, 167, 169, 175, 178, 201, 243, 246, 247, 252, 260, 264, 266, 268, 268, 278, 279, 291, 302, 310, 322, 334, 340, 347, 353, 354, 366, 369, 384], "ζ = 1": [44, 60, 60, 69, 82, 83, 112, 113, 117, 119, 122, 140, 153, 166, 170, 173, 181, 197, 229, 232, 245, 249, 258, 259, 265, 266, 270, 272, 275, 283, 286, 286, 313, 328, 328, 332, 341, 345, 358, 365, 367, 386]}, "(0, ζ, 0)": {"ζ = 0": [0, 0, 0, 60, 64, 69, 102, 105, 108, 116, 117, 118, 122, 155, 167, 169, 181, 216, 225, 230, 234, 244, 252, 259, 260, 264, 266, 280, 280, 283, 285, 287, 300, 300, 333, 335, 343, 355, 356, 358, 380, 397], "ζ = 1/2*": [47, 49, 60, 74, 92, 96, 103, 111, 113, 115, 116, 126, 129, 160, 168, 172, 176, 232, 232, 233, 249, 252, 259, 260, 267, 272, 273, 275, 276, 279, 283, 287, 302, 312, 331, 334, 341, 341, 358, 363, 381, 387], "ζ = 1": [44, 60, 60, 69, 82, 83, 112, 113, 117, 119, 122, 140, 153, 166, 170, 173, 181, 197, 229, 232, 245, 249, 258, 259, 265, 266, 270, 272, 275, 283, 286, 286, 313, 328, 328, 332, 341, 345, 358, 365, 367, 386]}, "(0, 0, ζ)": {"ζ = 0": [0, 0, 0, 60, 64, 69, 102, 105, 108, 116, 117, 118, 122, 155, 167, 169, 181, 216, 225, 230, 234, 244, 252, 259, 260, 264, 266, 280, 280, 283, 285, 287, 300, 300, 333, 335, 343, 355, 356, 358, 380, 397], "ζ = 1/2*": [43, 48, 61, 67, 72, 74, 99, 110, 112, 114, 120, 130, 138, 163, 172, 175, 178, 207, 232, 233, 234, 249, 250, 256, 263, 269, 272, 275, 279, 280, 282, 290, 306, 312, 330, 336, 345, 353, 357, 359, 375, 394], "ζ = 1": [44, 60, 60, 69, 82, 83, 112, 113, 117, 119, 122, 140, 153, 166, 170, 173, 181, 197, 229, 232, 245, 249, 258, 259, 265, 266, 270, 272, 275, 283, 286, 286, 313, 328, 328, 332, 341, 345, 358, 365, 367, 386]}}, "density_of_states": {"bin_width_cm-1": 20, "percent_of_modes": [0, 1, 3, 7, 4, 10, 5, 2, 9, 1, 2, 4, 9, 15, 6, 4, 5, 8, 5, 2]}, "mean_frequency_cm-1": 221, "mean_frequency_by_element_cm-1": {"Cu": 129, "Cr": 218, "Hf": 105, "S": 273}, "debye_temperature_of_the_mean_frequency_K": 424, "widest_gap_cm-1": 0, "zero_point_energy_meV_per_atom": 41.1, "vibrational_free_energy_meV_per_atom": {"50 K": 41, "100 K": 38, "200 K": 23, "298 K": -2, "600 K": -118, "1000 K": -332}, "vibrational_entropy_J_per_K_mol_atoms": {"50 K": 2.7, "100 K": 8.5, "200 K": 19.8, "298 K": 28.2, "600 K": 44.7, "1000 K": 57.2}, "isochoric_heat_capacity_J_per_K_mol_atoms": {"50 K": 5.1, "100 K": 12.2, "200 K": 19.8, "298 K": 22.4, "600 K": 24.3, "1000 K": 24.7}, "isochoric_specific_heat_at_298_K_J_per_g_K": 0.371, "mean_on_site_force_constant_N_per_m": {"Cu": 72, "Cr": 164, "Hf": 172, "S": 152}, "rms_displacement_along_one_axis_at_298_K_Å": {"Cu": 0.102, "Cr": 0.078, "Hf": 0.091, "S": 0.082}, "rms_displacement_along_one_axis_at_0_K_Å": {"Cu": 0.048, "Cr": 0.042, "Hf": 0.035, "S": 0.048}, "rms_displacement_by_axis_at_298_K_Å": {"Cu": {"a": 0.099, "b": 0.102, "c": 0.105}, "Cr": {"a": 0.075, "b": 0.078, "c": 0.08}, "Hf": {"a": 0.094, "b": 0.083, "c": 0.095}, "S": {"a": 0.08, "b": 0.083, "c": 0.085}}}, "structure": {"cell": {"a": 7.184, "b": 7.208, "c": 10.077}, "sites": [["Cu", "4e", 0, 0.25, 0.6302], ["Cr", "4c", 0.25, 0.25, 0.25], ["Hf", "4a", 0, 0, 0], ["S", "8h", 0, 0.0201, 0.2507], ["S", "8i", 0.2473, 0.25, 0.0075]], "relaxed_in": "r²SCAN", "starting_structure": "a calculated one from the Materials Project"}, "ground_state": {"method": "r²SCAN", "program": "dft", "energy_above_hull_meV_per_atom": 0, "magnetic_order": "antiferromagnetic"}, "notes_on_the_results": {"notes": ["No Born charges could be had, so the LO–TO splitting is left out near Γ, and the top of each band of modes may be too low. So may the highest frequency, and any gap between the bands may be too wide or not be real.", "The zone's boundary is listed only where a wave doubles the cell. The softest mode there has 81% of its kinetic energy on Hf and 16% on S, and moves the atoms mostly along b. Hf moves furthest.", "The spectrum has no gap wider than 6 cm⁻¹.", "The forces are those of its calculated antiferromagnetic order at 0 K.", "The remaining notes are on the crystal's structure and ground state.", "The crystal's relaxation began in space group Ima2 with 14 atoms in the primitive cell, and ended within 0.03 Å of the higher symmetry of space group Imma.", "Without a U, the gap in r²SCAN of a compound with moments on an open d shell can be several times too narrow."]}, "run_times": {"this_property": ["r²SCAN single point, 65 runs (spin-polarised): from 63 s (28 atoms, 108 k-points) to 11 min (56 atoms, 54 k-points) on 16 vCPUs, summing to 4.1 h.", "PBEsol+U single point, 6 runs (28 atoms, 24 k-points, spin-polarised): 37 to 54 s each on 4 vCPUs (Intel Xeon), summing to 4.5 min.", "PBEsol+U single point, 2 runs (28 atoms, spin-polarised): 31 s (72 k-points) and 44 s (128 k-points) on 16 vCPUs (Intel Xeon).", "PBEsol+U search for the lowest filling of the orbitals (28 atoms, 4 k-points, spin-polarised, light settings): 20 s on 4 vCPUs (Intel Xeon).", "PBEsol+U relaxation (28 atoms, 36 k-points, spin-polarised, 5 steps): 23 s on 16 vCPUs (AMD EPYC).", "PBEsol+U single point with band energies, 3 runs (28 atoms, 72 k-points, spin-polarised): from 28 s (bands at 4 k-points) to 2.4 min (bands at 70 k-points) on 16 vCPUs, summing to 3.4 min.", "phonopy, phonon spectrum and thermal properties from given force constants (14 atoms): 4 s on 4 vCPUs (AMD EPYC).", "phonopy, phonon density of states from given force constants (14 atoms): 3 s on 4 vCPUs (AMD EPYC).", "phonopy, phonon dispersion from given force constants (14 atoms): 3 s on 4 vCPUs (AMD EPYC).", "Together these used 68 vCPU-hours."]}}